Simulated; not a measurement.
{"material": "amorphous Hf₉₃Ge₇ oxide", "nominal_atomic_percent": {"Ge": 2.33, "Hf": 31.0, "O": 66.67}, "how_its_cells_were_made": "The learned potential PET-MAD-S 1.6 cooled 6 melts of about 100 atoms (starting temperature 4200 to 4500 K) at 92 to 99 K/ps, with its pressure corrected to DFT's, to 45% of their starting temperature, and then to 300 K in a few ps. VASP, in r²SCAN+rVV10 without spin, then relaxed each glass's atoms and volume at 0 K. Springs kept the hot anions from pairing. So fast a quench leaves more disorder than a real glass has, and the composition may really crystallise or unmix.", "cell": "Number 1 of 6. One cell's values scatter about the glass's.", "atoms_in_the_cell": {"Ge": 2, "Hf": 31, "O": 66}, "structure": {"method": "A learned potential's quench, last relaxed in r²SCAN+rVV10 by our DFT code.", "cubic_cell_side_angstrom": 10.687, "positions_angstrom": {"Ge": [[1.61, 10.49, 0.57], [6.1, 6.34, 6.26]], "Hf": [[1.58, 0.11, 6.03], [0.05, 7.66, 0.62], [10.48, 2.57, 10.41], [2.02, 4.22, 1.49], [2.92, 6.25, 4.82], [1.32, 3.54, 6.36], [8.76, 5.15, 0.97], [6.96, 3.9, 3.97], [1.13, 8.75, 8.36], [10.18, 4.94, 4.11], [8.97, 0.31, 3.74], [1.49, 1.7, 3.21], [4.05, 9.43, 8.8], [6.99, 1.76, 1.41], [7.94, 7.37, 3.47], [3.19, 6.26, 9.04], [8.76, 10.09, 10.57], [9.32, 0.81, 7.42], [3.32, 2.1, 9.41], [6.36, 1.13, 8.85], [4.55, 1.75, 3.89], [6.16, 7.59, 0.47], [6.79, 9.69, 6.21], [0.11, 5.44, 8.62], [8.53, 7.82, 8.22], [5.28, 9.36, 3.2], [4.45, 3.9, 6.96], [3.4, 7.16, 1.88], [8.45, 4.06, 7.18], [5.24, 4.41, 0.36], [10.4, 8.08, 5.48]], "O": [[6.53, 5.98, 4.59], [6.2, 2.72, 10.37], [10.62, 9.91, 7.07], [5.4, 3.1, 5.09], [8.78, 3.13, 0.74], [0.14, 0.57, 4.24], [5.95, 3.48, 2.18], [7.72, 2.05, 3.41], [6.49, 7.7, 7.28], [9.65, 0.89, 9.51], [7.89, 10.22, 8.19], [1.56, 8.93, 5.38], [4.36, 6.12, 6.41], [4.52, 8.75, 1.36], [7.78, 2.19, 7.73], [5.26, 6.15, 1.61], [3.13, 5.69, 0.38], [1.97, 5.2, 7.77], [8.22, 0.39, 5.65], [4.38, 0.48, 9.81], [4.73, 7.65, 9.67], [10.39, 4.67, 6.59], [2.26, 9.32, 10.12], [9.82, 3.57, 8.73], [8.6, 0.36, 1.74], [6.47, 4.72, 6.95], [2.84, 5.49, 3.0], [0.33, 1.74, 6.69], [3.01, 4.28, 5.48], [8.59, 8.55, 6.38], [4.51, 4.7, 8.96], [1.05, 4.14, 10.25], [10.62, 7.31, 7.44], [5.3, 0.0, 4.83], [6.59, 8.53, 4.57], [3.93, 7.81, 3.81], [6.87, 8.59, 2.13], [6.97, 0.33, 10.6], [7.63, 8.37, 10.03], [1.53, 7.72, 1.83], [2.93, 7.93, 7.87], [7.02, 5.6, 0.06], [5.46, 10.24, 7.65], [9.25, 8.99, 3.89], [0.1, 5.06, 2.14], [2.8, 1.17, 4.82], [1.3, 6.97, 9.65], [3.11, 2.84, 2.86], [9.07, 7.26, 1.7], [1.55, 1.25, 10.16], [10.03, 8.73, 9.49], [5.47, 0.69, 2.37], [0.71, 3.34, 4.37], [3.54, 3.18, 0.36], [9.21, 6.58, 4.81], [0.96, 6.34, 4.84], [2.31, 0.17, 2.09], [10.68, 9.81, 0.9], [0.7, 2.52, 1.6], [2.49, 10.4, 7.75], [9.8, 6.1, 10.28], [8.24, 5.17, 2.93], [8.58, 3.84, 5.16], [8.58, 5.86, 8.05], [4.99, 2.28, 7.99], [2.67, 2.75, 7.62]]}}, "density": {"method": "The volume that VASP's r²SCAN+rVV10 gave after the learned potential's quench.", "known_error": "It was 4% from the measured density (root mean square) in 45 oxide glasses and dense films.", "g_per_cm3": 9.16}, "thermal_conductivity": {"method": "Calculated by the harmonic theory of Allen and Feldman, in r²SCAN+rVV10 without spin, by our plane-wave PAW DFT code. That relaxed the cell's atoms again at its volume, to 0.003 eV/Å, and found its force constants by perturbation theory, at 500 eV and Γ. They were interpolated to 4×4×4 wavevectors, with the long-ranged forces of the Born charges. A mode's diffusivity sums its couplings to the others by the heat flux, and we gave that sum's delta function a Gaussian's standard deviation of 1.2 meV, which is four spacings of the lower half of the modes. The modes have Bose–Einstein statistics, and the structure is frozen at every temperature. Anharmonicity, the long free paths of sound waves, any electrons' heat and a film's interfaces are left out.", "known_error": "It usually reads low, and it failed its check on films. For about 55 bulk oxide glasses at room temperature, it gave a median 0.8 of the measured value, and 0.65 to 1.1 for eight in ten. About a quarter of those were measured as diffusivities, which we multiplied by our own heat capacities. For 19 oxide and nitride films the median was 0.8 too, but that range was 0.5 to 1.6, and it predicted the changes between one laboratory's films no better than assuming none. In–Zn and In–Ga–Zn oxides read 0.45 to 0.75, and no oxide of Hf or Zr could be checked. Other temperatures are nearly unchecked, and the cold values can be much lower still, as Si₃N₄'s was at 100 K.", "cautions": ["Some of these results are doubtful; see the notes after them."], "at_300_k_w_per_m_k": 0.822, "along_x_y_and_z_at_300_k_w_per_m_k": [0.871, 0.813, 0.782], "by_temperature_w_per_m_k": {"100 K": 0.4, "150 K": 0.554, "200 K": 0.673, "250 K": 0.76, "300 K": 0.822, "400 K": 0.901, "500 K": 0.945, "600 K": 0.971}, "notes_on_the_results": {"cautions": ["In this cell, some interpolated modes away from Γ are imaginary, and are left out."]}}, "dielectric_response": {"method": "Perturbation theory in r²SCAN+rVV10 by our DFT code, on a shifted 2×2×2 mesh, with the ions' part from the harmonic modes at Γ. One soft mode can dominate that part in a cell.", "known_error": "These weren't themselves checked against measurements. In 356 oxide cells both constants were a median 2% above those of a method in VASP, whose static constant erred by about 25% against measured oxides. That one was 1.6 to 1.8 times too high for five of nine films with much La or Zr, and only 0.4 to 0.6 of the four highest measured constants, those of Nb₂O₅, SrTa₂O₆, LaLuO₃ and a bismuth borate.", "electronic_dielectric_constant": 4.32, "static_dielectric_constant": 20.5, "mean_born_charges_e": {"Ge": 3.52, "Hf": 5.0, "O": -2.45}}, "run_times": ["r²SCAN+rVV10 relaxation, perturbation theory with a field and Allen–Feldman sums in our DFT code (99 atoms): 840 s on 16 vCPUs (AMD EPYC)."]}